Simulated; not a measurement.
{"formula": "YRhCuGe2", "space_group": "I-4m2", "property": "optical response and colour of a metal", "method": {"name": "r²SCAN", "program": "dft", "known_error": "In our tests on 21 metals, its reflectance near 633 nm missed the measured one by 4 percentage points in the median, but by 19 to 28 in copper, TiN and AuAl₂, and in an earlier test by 38 in VN."}, "notes": ["The spectrum is that of independent particles, without local fields or spin–orbit coupling. The free electrons' damping isn't calculated, but taken as 0.1 eV. The transitions between bands are smeared by 0.1 eV, and their lifetimes, which would smooth peaks and dips, are left out.", "A reflectance is a flat surface's at normal incidence, and the colour is that of its mirror reflection in daylight. They and ε are means over polarisations. The film is free-standing and has that mean ε, and the sunlight is AM1.5G. The sphere is far smaller than the wavelength, and a value for a range is a mean over photon energy.", "r²SCAN puts the filled d bands of Cu too high, so any transitions from them begin too low, in a true metal by some tenths of an eV.", "The lowest plasmon is taken as the first energy at which ε₁ rises through zero with an ε₂ under 2, or under 5 if that zero is sharp. The strongest peak of energy loss can lie far higher. Over 8 eV ε₁ often grazes zero, so the plasmon can be many eV wide, and another zero could have counted. Its energy hasn't been tested against measurement."], "structure": {"cell": {"a": 4.101, "c": 10.209}, "sites": [["Y", "2a", 0, 0, 0], ["Rh", "2c", 0, 0.5, 0.25], ["Cu", "2d", 0, 0.5, 0.75], ["Ge", "4e", 0, 0, 0.3788]], "relaxed_in": "r²SCAN", "starting_structure": "a calculated one from the Alexandria database"}, "values": {"unscreened_plasma_energy_of_free_electrons_eV": 4.82, "least_unscreened_plasma_energy_over_polarisations_eV": 4.18, "polarisation_of_plasmon_and_onset": "along c", "lowest_plasmon_eV": 15.81, "interband_onset_eV": null, "reflectance_percent": {"450 nm": 39, "550 nm": 41, "633 nm": 44, "650 nm": 46}, "permittivity_at_633_nm": {"ε1": -0.19, "ε2": 9.4}, "interband_ε2": {"0.5 eV": 51, "0.75 eV": 40, "1 eV": 33, "1.25 eV": 17, "1.5 eV": 11, "2 eV": 9.5, "3 eV": 10, "5 eV": 8.5}, "plasmonic_quality_−ε1/ε2_at_633_nm": 0.02, "colour_CIELAB": {"L*": 70, "a*": 2, "b*": 3, "C*": 4}, "sunlight_absorbed_by_an_opaque_piece_percent": 43, "daylight_through_a_10_nm_film_percent": 40, "width_of_hyperbolic_range_eV": 0.0, "absorption_of_a_small_sphere_in_water_um2_per_um3": {"400 to 700 nm": 20, "700 to 1350 nm": 7.5}, "mean_interband_ε2_from_800_to_2500_nm": 29}, "ground_state": {"method": "r²SCAN", "program": "dft", "energy_above_hull_meV_per_atom": 63, "magnetic_order": "none"}, "notes_on_the_results": {"notes": ["The free electrons' plasma energy is 4.82 eV (4.2 across c and 5.9 along c). The plasmon is given for light polarised along c, where the crystal conducts best. That polarisation's ε₁ first rises through zero at 2.29 eV, but with an ε₂ of 7.9 that is too damped to count as a plasmon. The lowest zero that is sharp, or has little loss, is the plasmon at 15.81 eV.", "Up to 8 eV, the mean ε₂ of the transitions between bands has a local peak of 9.5 at 5.3 eV. For light polarised along c, the ε₂ of the transitions between bands is already over 1 at 0.3 eV, the lowest energy that is looked at, so no onset is given. A clear window, in which it stays under 1 just above the plasmon, is looked for only where the plasmon lies under 5 eV.", "At 633 nm, by axis, ε is 1.9 + 10i across c and −4.3 + 8.1i along c. Depending on the polarisation, it reflects 39% across c and 53% along c, a contrast of 14 points.", "The absorption of a small sphere of it in water has no strong, clear peak between 0.5 and 5 eV, but rises to 43 μm² per μm³ by 5 eV. The sphere's plasmon needs ε₁ near −3.5 and a small ε₂.", "From 5.82 eV to 6.24 eV, ε₁ is negative for one polarisation and positive for another, and that is the widest of several such stretches. But to count as hyperbolic it has to be larger in size than ε₂ in both, and no such range is 0.05 eV wide. Within that stretch it comes nearest at 6.06 eV, where ε is −0.82 + 7.9i across c and 0.94 + 8.6i along c."]}, "run_times": {"this_property": ["r²SCAN single point with independent-particle optics (5 atoms, 864 k-points, 76 bands, k·p interpolation between the k-points): 60 s on 4 vCPUs (AMD EPYC)."]}}